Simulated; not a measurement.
{"formula": "Sc7AsS5", "space_group": "Cmcm", "property": "surface energy and work function", "of": {"face": "(0 1 0)", "termination": "As, with 2 S at 0.37 Å and 2 Sc at 1.47 Å beneath it as cut"}, "method": {"name": "r²SCAN on a slab", "program": "dft", "known_error": "In our r²SCAN tests on four faces of Fe and Ni, work functions were 0.25 to 1.0 eV too low, and Fe's mean surface energy matched measurement; other magnets' are untested."}, "notes": ["The slab was started in the crystal's magnetic order, and no other was tried at the face.", "The surface stress is rough: in our test on one face of a metal, it went from 0.8 to 1.9 N/m with the mesh and the thickness.", "The cut isn't flat, but goes round some atoms.", "The slab is bare and stoichiometric. A learned potential (PET-OMat) chose its cut and starting positions, from which r²SCAN relaxed it. A reconstruction may have been missed, and no other thickness was tried."], "caution": "The crystal's structure or ground state is in some doubt; see the notes after the results.", "values": {"surface_energy_J_per_m2": 1.32, "work_function_eV": 4.46, "tensile_surface_stress_averaged_over_directions_N_per_m": 0.3, "outer_atoms_move_out_from_slab_middle_A": {"As": -0.67}}, "structure": {"cell": {"a": 3.677, "b": 12.081, "c": 21.569}, "sites": [["Sc", "4c", 0, 0.4693, 0.25], ["Sc", "8f", 0, 0.0937, 0.6166], ["Sc", "8f", 0, 0.1853, 0.1782], ["Sc", "8f", 0, 0.3609, 0.5377], ["As", "4c", 0, 0.8072, 0.25], ["S", "4a", 0, 0, 0], ["S", "8f", 0, 0.2764, 0.0725], ["S", "8f", 0, 0.4511, 0.6436]], "relaxed_in": "r²SCAN", "starting_structure": "a calculated one from the Alexandria database", "slab": {"atoms": 52, "thickness_A": 12.1, "surface_cell": {"a": 3.68, "b": 21.57, "gamma": 90.0}}}, "ground_state": {"method": "r²SCAN", "program": "dft", "energy_above_hull_meV_per_atom": 9, "magnetic_order": "ferromagnetic", "kind_of_order_is_decided_in_this_method": false}, "notes_on_the_results": {"notes": ["The cut breaks 20.2 Sc–Sc (3.50 to 3.65 Å), 15.1 Sc–S (2.58 to 2.60 Å) and 10.1 Sc–As (2.69 to 3.12 Å) bonds per nm², for the two new faces together.", "Another cut of this face gives 1.33 J/m², as the mean of its two sides.", "Another cut of this face gives 1.34 J/m², as the mean of its two sides.", "The remaining notes are on the crystal's structure and ground state.", "The magnetic order is undecided, since a rougher run with opposed spins, which are slight within the atomic spheres, ended near or below parallel spins and wasn't followed up. DFT often gives a metal weak moments that the real one lacks, so this one's may not be real."]}, "run_times": {"this_property": ["The learned potential PET-OMat, first guess at the structure, which DFT may not use (26 atoms): 9 s on 4 vCPUs (AMD EPYC).", "The learned potential PET-OMat, screening and relaxations of candidate slabs, 4 runs: from 67 s (at most 96 atoms, 1 face) to 2.6 min (at most 96 atoms, 7 faces) on 16 vCPUs (AMD EPYC), summing to 7.4 min.", "r²SCAN relaxation in a fixed cell, 8 runs (spin-polarised, cell with vacuum): from 3.3 min (26 atoms, 60 k-points, 5 steps) to 13 min (52 atoms, 20 k-points, 10 steps) on 16 vCPUs (AMD EPYC), summing to 52 min.", "r²SCAN single point, 13 runs (spin-polarised): from 2.8 min (52 atoms, 45 k-points, cell with vacuum) to 20 min (52 atoms, 72 k-points, cell with vacuum) on 16 vCPUs (AMD EPYC), summing to 80 min.", "Together these used 37 vCPU-hours.", "These runs were for 8 cuts of its faces together."]}}